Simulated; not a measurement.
{"formula": "BaSr2", "space_group": "R-3m", "property": "optical response and colour of a metal", "method": {"name": "r²SCAN", "program": "dft", "known_error": "In our tests on 21 metals, its reflectance near 633 nm missed the measured one by 4 percentage points in the median, but by 19 to 28 in copper, TiN and AuAl₂, and in an earlier test by 38 in VN."}, "notes": ["The spectrum is that of independent particles, without local fields or spin–orbit coupling. The free electrons' damping isn't calculated, but taken as 0.1 eV. The transitions between bands are smeared by 0.1 eV, and their lifetimes, which would smooth peaks and dips, are left out.", "A reflectance is a flat surface's at normal incidence, and the colour is that of its mirror reflection in daylight. They and ε are means over polarisations. The film is free-standing and has that mean ε, and the sunlight is AM1.5G. The sphere is far smaller than the wavelength, and a value for a range is a mean over photon energy. The dip is the lowest clear local minimum from 390 to 750 nm, and its place is only rough.", "These are the figures of the magnetic order that is given, and can change much with that order. The plasma energy and colour can be far off if the moments are false.", "The lowest plasmon is taken as the first energy at which ε₁ rises through zero with an ε₂ under 2, or under 5 if that zero is sharp. The strongest peak of energy loss can lie far higher."], "caution": "The crystal's structure or ground state is in some doubt; see the notes after the results.", "values": {"unscreened_plasma_energy_of_free_electrons_eV": 1.74, "polarisation_of_plasmon_and_onset": "none, as they are those of the mean ε", "lowest_plasmon_eV": 4.82, "interband_onset_eV": null, "width_of_clear_window_above_plasmon_eV": 0.0, "reflectance_percent": {"450 nm": 58, "550 nm": 54, "633 nm": 54, "650 nm": 55}, "permittivity_at_633_nm": {"ε1": -4.6, "ε2": 9.1}, "dip_in_reflectance": {"wavelength_nm": 570, "reflectance_percent": 51}, "interband_ε2": {"0.5 eV": 42, "0.75 eV": 27, "1 eV": 18, "1.25 eV": 15, "1.5 eV": 15, "2 eV": 8.7, "3 eV": 2.7, "5 eV": 1.3}, "plasmonic_quality_−ε1/ε2_at_633_nm": 0.51, "colour_CIELAB": {"L*": 79, "a*": -2, "b*": -4, "C*": 4}, "sunlight_absorbed_by_an_opaque_piece_percent": 44, "daylight_through_a_10_nm_film_percent": 45, "width_of_hyperbolic_range_eV": 0.0, "absorption_of_a_small_sphere_in_water_um2_per_um3": {"400 to 700 nm": 54, "700 to 1350 nm": 9.8}, "mean_interband_ε2_from_800_to_2500_nm": 22}, "structure": {"cell": {"a": 4.372, "c": 32.491}, "sites": [["Ba", "3a", 0, 0, 0], ["Sr", "6c", 0, 0, 0.2206]], "relaxed_in": "r²SCAN", "starting_structure": "a calculated one from the Alexandria database"}, "ground_state": {"method": "r²SCAN", "program": "dft", "energy_above_hull_meV_per_atom": 0, "magnetic_order": "ferromagnetic", "kind_of_order_is_decided_in_this_method": false}, "notes_on_the_results": {"notes": ["The free electrons' plasma energy is 1.74 eV (1.8 across c and 1.7 along c). With the transitions between bands, the lowest plasmon lies at 4.82 eV, where the mean ε₁ rises through zero and ε₂, with the free electrons' part, is 1.4. By axis, the lowest plasmons are: 4.90 eV across c and 4.45 eV (a zero at 0.22 eV is too damped) along c.", "Up to 8 eV, the mean ε₂ of the transitions between bands has a local peak of 2.1 at 5.7 eV. It is already over 1 at 0.3 eV, the lowest energy that is looked at, so no onset is given. It is over 1 at the plasmon, so no clear window, in which it would stay under 1, opens there.", "At 633 nm, depending on the polarisation, it reflects 56% across c and 51% along c, a contrast of 6 points by the unrounded values.", "Between 0.5 and 5 eV, a small sphere of it in water absorbs with its most prominent peak at 3.26 eV, where its cross-section for each volume is 131 μm² per μm³ and ε is −2.6 + 2.1i for the polarisation that absorbs most. The sphere's plasmon needs ε₁ near −3.5 and a small ε₂.", "From 4.46 eV to 4.89 eV, ε₁ is negative for one polarisation and positive for another, and that is the widest of several such stretches. But to count as hyperbolic it has to be larger in size than ε₂ in both, and no such range is 0.05 eV wide. Within that stretch it comes nearest at 4.76 eV, where ε is −0.09 + 1.5i across c and 0.08 + 1.3i along c.", "The remaining notes are on the crystal's structure and ground state.", "The magnetic order is undecided, since the lowest states are too close to rank with confidence. DFT often gives a metal weak moments that the real one lacks, so this one's may not be real."]}, "run_times": {"this_property": ["r²SCAN single point with independent-particle optics (3 atoms, 1,600 k-points, 77 bands, k·p interpolation between the k-points, spin-polarised): 91 s on 16 vCPUs (Intel Xeon)."]}}